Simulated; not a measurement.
{"title": "Selective deposition: binding and first reactions of aniline on amorphous Si₃N₄ with 4.3 F and 4.3 NH per nm²", "notation": "A star marks what is bound to the surface.", "series": [{"series": "Selective deposition: aniline on each surface", "what_changes": "the surface"}, {"series": "Selective deposition: each inhibitor on amorphous Si₃N₄ with 4.3 F and 4.3 NH per nm²", "what_changes": "the inhibitor"}], "method": {"slab": "The slab was cut from a glass that learned NEP potentials quenched from the melt, and that r²SCAN+rVV10 relaxed to zero stress. Its lower part is held, and the cut bonds there are capped with H. The learned PET-MAD-S 1.6 annealed both the glass and the slab's top, and r²SCAN+rVV10 then chose among several forms. For this record DFT relaxed all but the 39 held atoms of the slab's 95 (Si₃₁N₄₁H₁₈F₅), in a periodic cell of 10.73 by 10.87 Å at 87° (1.16 nm²) that is 30 Å high.", "dft": "Plane-wave PAW DFT, with a cutoff of 570 eV (around which the plane waves fade out), the Γ point alone, Gaussian smearing of 0.01 eV and a dipole correction. Each gas is one molecule in a box, at the same cutoff. Structures were converged on r²SCAN+rVV10's own forces, to 0.03 eV/Å unless a doubt says otherwise, by our optimiser, in which a learned potential only chooses the next point. Each energy is then a single point with a search for lower electronic states, magnetic ones included. The values in HSE06-D3(BJ), optB88-vdW, rev-vdW-DF2 and ωB97M-V are such single points on r²SCAN+rVV10's structures, and not those methods' own minima or saddles.", "search_for_poses": "Poses of the whole molecule were proposed by the learned potential PET-MAD-S 1.6.0 and another learned potential, from 240 starts and by brief heating. DFT relaxed 6 of the lowest. The bound state is the lowest that stayed whole, of those and of the reactions' own starts, and a lower one may exist.", "search_for_reactions": "The sorts of reaction were chosen by rule, from the molecule's groups and the face's sites. Each was searched with the potential PET-MAD (PET-MAD-S 1.6, learned from r²SCAN without spin), with D3(BJ) added, from many docked starts at a few sites of each kind and from the lowest poses, by climbing from half-made bonds and by driving them. A second search with a learned potential proposed further paths. DFT followed the likeliest paths of the likeliest sorts, going by their tops and by how firmly their products are held. A product is its own path's, and a lower one may lie at another site. A saddle has a negative curvature in DFT, and was followed down on both sides. No barrier was searched for between the gas, the bound state and a path's own start, unless its outcome or doubts say so. A lower path, or another reaction altogether, may exist.", "warnings": "The optimiser's points go through the program's interface for dynamics, which can warn of a trajectory's energy whenever the search jumps to an unrelated structure. A real change of electronic state at a given structure shows against its single point, and is then listed as a doubt.", "states": "All of these are r²SCAN+rVV10's, unless a key names another method. An atom's number is its place in the cell, and a bonded neighbour is any atom within about 1.3 times the sum of the covalent radii, which at a saddle can be a mere contact. Energies count from the surface before the step, with any arriving gas far away. An imaginary wavenumber is from DFT's curvature along a direction that the optimiser's model gave, so its size is a lower limit. A slab's gap and edges are those of the whole thin slab at its k-points, surface states and underside included, so they aren't the material's own. Where a molecule has no bound empty level, its LUMO is a state of its box. The dipole is the whole cell's, and is positive where its positive end is on top. Lists of vibrations hold the other atoms still, and so can give a smaller imaginary one. Positions are those of the molecule and the atoms that hold it, with the vacuum along +z."}, "known_errors": ["This method's transition states missed our check against measurements: r²SCAN+rVV10 put 18 of 19, mostly of small molecules on silicon and metals, lower against the gas than experiments do, and was off by 0.38 eV on average (76% of their mean size, or 3.7 decades in a rate at 250 °C), and rev-vdW-DF2 by 0.30 eV (59%). A second check judged r²SCAN+rVV10's mean errors by pass marks that we fixed beforehand. Its measurements are mostly of small molecules, and its desorptions mostly of weakly bound ones, near 200 K. The 55 free-energy barriers to desorption from metals were 22% off, mostly too high, which passes, but is no better than guessing one value for all (rev-vdW-DF2 was 30% off, mostly too low, and misses). Without Au and Ag r²SCAN+rVV10's error is 32%, which would miss. The 31 on bare oxides and graphite were 18% off, which passes (rev-vdW-DF2 was 29% off, and misses). The 20 prefactors of desorption were 1.5 decades off, mostly too high, which only just passes, but is no better than guessing one value for all. The 16 free-energy barriers to a first reaction on metals were 26% off, mostly too low, which misses (rev-vdW-DF2 was 26% off, mostly too low, and misses). The 14 free-energy barriers to a layer's decomposition on metals were 51% off, mostly too high, which misses, and is no better than guessing one value for all (rev-vdW-DF2 was 50% off, and misses). The worst was four times too high, in a perfect layer that left its fragments no free site, and 3 more layers gave no value. The 10 chances that a precursor reacts at a collision were 4.2 decades off, too high in 8, which misses, and is no better than guessing one value for all (rev-vdW-DF2 was 4.0 decades off, too high in 8, and misses). About half of those references are our estimates from the dose that saturates a face, whereas the calculation is for its best site. The 12 chances that H₂ or CH₄ reacts at a collision with a metal were 1.6 decades off, too high in 12, which passes (rev-vdW-DF2 was 1.0 decades off, too high in 10, and passes). The 43 full layers' densities were 27% off, which misses. On metals the outcome was right for 42 of 43 molecules that react on heating, and 18 of 27 that leave whole, which misses. Another 5 of its slowest cases hadn't ended. No rate was checked for a precursor of Mo, Ru or Hf, on a native oxide, or for any precursor on a layer.", "In r²SCAN+rVV10, 39 bound states moved by 0.02 eV on average (1% of the binding), and by 0.2 eV at most. The tops of 34 fastest reactions moved by 0.11 eV (11% of the barrier): four were lower by 0.1 to 0.5 eV, and three were higher, the worst by 0.8 and 1.2 eV. Once a slower reaction's top fell by 0.5 eV, which made it the fastest. Both searches share their potentials and their rules for sites, so they can miss the same path.", "Outside the rates, energies are electronic ones, extrapolated to no smearing, with no zero-point, thermal or entropy terms and no spin–orbit coupling. They hold for this slab and coverage, and the slab's size wasn't varied for this case.", "The face is one ideal slab, without steps, defects or impurities other than any that its description names, and it carries one such molecule in each cell.", "These are calculated steps on ideal slabs, and no forecast of whether or where a film grows, even where the methods agree. A rule that we built on such steps called 22 of 50 published cases of selective deposition rightly (44%), where always saying “no selectivity” gets 25.", "The fluorinated Si₃N₄ slab isn't in its lowest form. The values here count from the slab as it was prepared, unless they say otherwise."], "doubts": ["This is one patch of 1.2 nm² of one glass, whose sites differ from each other and from other patches'. Its top has tetrahedra that share an edge, which may be unusually reactive."], "binding": {"value": {"quantity": "adsorption energy, which is negative where it binds. With its sign turned it's the barrier to desorption, if none lies in the way of adsorption", "eV": {"r²SCAN+rVV10": -0.92, "HSE06-D3(BJ)": -1.01, "optB88-vdW": -0.98, "rev-vdW-DF2": -0.84, "ωB97M-V": -0.98}, "agreement": "The slab's 5 methods with dispersion agree on the sign, and span 0.17 eV, or 18% of r²SCAN+rVV10's value."}, "relaxed_poses_above_the_lowest_in_r²SCAN+rVV10_eV": "0.00, 0.07, 0.11, 0.12, 0.15, 0.16. These are the relaxations' own energies, before any search for a lower magnetic state.", "held_by": "1 bond between its N and the face's Si and 1 hydrogen bond between its H and the face's N", "shortest_distances_Å": {"its N to the face's Si": 2.12, "its H to the face's N": 2.03}, "its_most_stretched_bond": "N–C, by 3%", "states": {"the surface alone": {"bonded_neighbours_Å": {"N67": "H88 1.01, Si60 1.73, Si52 1.75", "Si69": "N72 1.73, N50 1.73, N70 1.74, N57 1.78, Si59 2.40"}, "bader_charges_e": {"N67": -1.99, "Si69": 3.18}, "gap_eV": {"r²SCAN+rVV10": 4.07, "HSE06-D3(BJ)": 4.98}, "band_edges_from_the_vacuum_eV": {"r²SCAN+rVV10": {"highest_filled": -6.24, "lowest_empty": -2.17}, "HSE06-D3(BJ)": {"highest_filled": -6.92, "lowest_empty": -1.94}}, "dipole_e_Å": -0.63}, "the free molecule": {"bonded_neighbours_Å": {"N96": "H103 1.01, H104 1.01, C97 1.39", "H103": "N96 1.01"}, "bader_charges_e": {"N96": -1.15, "H103": 0.39}, "homo_lumo_gap_eV": {"r²SCAN+rVV10": 4.29, "HSE06-D3(BJ)": 5.05}}, "the bound molecule": {"bonded_neighbours_Å": {"N67": "H88 1.01, Si60 1.74, Si52 1.77", "Si69": "N72 1.74, N70 1.79, N57 1.82, N50 1.86, N96 2.12, Si59 2.45", "N96": "H104 1.02, H103 1.02, C97 1.43, Si69 2.12", "H103": "N96 1.02"}, "bader_charges_e": {"N67": -1.99, "Si69": 3.17, "N96": -1.25, "H103": 0.44, "sum over the atoms from the gas": 0.05}, "gap_eV": {"r²SCAN+rVV10": 3.94, "HSE06-D3(BJ)": 4.85}, "dipole_e_Å": -0.23}}, "vibrations": {"method": "r²SCAN+rVV10, harmonic, with imaginary wavenumbers written as negative", "moving_atoms": "C6H8N2Si", "zero_point_energy_less_the_reactants_eV": 0.09, "wavenumbers_per_cm": [3511, 3508, 3308, 3193, 3187, 3176, 3156, 3149, 1644, 1639, 1626, 1528, 1501, 1383, 1367, 1249, 1201, 1188, 1182, 1148, 1108, 1094, 1052, 1022, 1005, 982, 915, 845, 823, 771, 745, 720, 715, 673, 644, 631, 580, 561, 536, 492, 422, 416, 386, 382, 356, 176, 153, 112, 89, 63, 41]}, "positions_Å": "N50 1.01 9.68 11.75; Si52 4.72 7.95 11.64; N57 3.05 8.00 12.14; Si59 -0.08 8.56 12.44; Si60 4.29 10.71 12.28; N67 5.19 9.29 12.69; Si69 2.17 9.25 13.13; N70 2.89 10.88 13.34; N72 0.74 8.70 13.95; H88 6.14 9.52 12.96; N96 3.32 8.70 14.82; C97 3.25 7.38 15.37; C98 2.29 7.08 16.34; C99 2.19 5.78 16.83; C100 3.06 4.79 16.38; C101 4.03 5.11 15.44; C102 4.13 6.39 14.93; H103 4.26 8.90 14.46; H104 3.08 9.41 15.51; H105 1.63 7.85 16.70; H106 1.44 5.55 17.57; H107 2.97 3.78 16.76; H108 4.73 4.34 15.11; H109 4.90 6.64 14.22"}, "reactions": [{"sort": "scission of its N–H bond", "equation": "aniline → NHPh* + H*, by N–H scission, opening one of the face's Si–N bonds", "reacting_bonds": {"where_the_path's_search_began": "with the molecule's H brought to an N atom bonded to three Si, and its N to a Si atom bonded to one F and three N, across the bond between those", "bonds_to_form": ["H104–N58", "N96–Si71"], "bonds_to_break": ["N96–H104", "N58–Si71"]}, "outcome": "One saddle was found on the path. At the path's start the molecule had already made a five-fold adduct with the face. Driven back in DFT, that crossed a saddle at about -0.06 eV in r²SCAN+rVV10, which isn't clearly above the rest of the path.", "values": [{"quantity": "barrier, from the bound molecule to the highest saddle", "eV": {"r²SCAN+rVV10": 1.13, "HSE06-D3(BJ)": 1.16, "optB88-vdW": 1.12, "rev-vdW-DF2": 1.06, "ωB97M-V": 1.17}, "agreement": "The slab's 5 methods with dispersion span 0.11 eV, or 10% of r²SCAN+rVV10's value."}, {"quantity": "energy of the highest saddle, from the reactants apart", "eV": {"r²SCAN+rVV10": 0.21, "HSE06-D3(BJ)": 0.15, "optB88-vdW": 0.13, "rev-vdW-DF2": 0.22, "ωB97M-V": 0.19}, "agreement": "The slab's 5 methods with dispersion agree on the sign, and span 0.09 eV, or 43% of r²SCAN+rVV10's value."}, {"quantity": "reaction energy with all the products on the surface, from the reactants apart", "eV": {"r²SCAN+rVV10": -1.26, "HSE06-D3(BJ)": -1.32, "optB88-vdW": -1.28, "rev-vdW-DF2": -1.1, "ωB97M-V": -1.3}, "agreement": "The slab's 5 methods with dispersion agree on the sign, and span 0.22 eV, or 17% of r²SCAN+rVV10's value."}], "states": [{"state": "the path's start", "is": "a minimum", "energy_eV": -0.11, "lengths_Å": {"H104–N58": 2.45, "N96–Si71": 2.13, "N96–H104": 1.02, "N58–Si71": 1.85}, "bonded_neighbours_Å": {"N58": "Si61 1.72, Si41 1.74, Si71 1.85", "Si71": "F95 1.62, N70 1.83, N66 1.83, N58 1.85, N96 2.13", "N96": "H104 1.02, H103 1.04, C97 1.44, Si71 2.13", "H104": "N96 1.02"}, "bader_charges_e": {"N58": -2.37, "Si71": 3.2, "N96": -1.27, "H104": 0.41, "sum over the atoms from the gas": 0.02}, "gap_eV": {"r²SCAN+rVV10": 4.11, "HSE06-D3(BJ)": 5.01}, "dipole_e_Å": -0.27}, {"state": "the saddle", "is": "a saddle", "energy_eV": 0.21, "lengths_Å": {"H104–N58": 2.11, "N96–Si71": 1.94, "N96–H104": 1.02, "N58–Si71": 2.44}, "angles_deg": {"N96–H104–N58": 107, "Si71–N58–H104": 64, "H104–N96–Si71": 107, "N58–Si71–N96": 72}, "imaginary_wavenumber_per_cm": 111, "bonded_neighbours_Å": {"N58": "Si61 1.67, Si41 1.69", "Si71": "F95 1.61, N70 1.75, N66 1.76, N96 1.94", "N96": "H104 1.02, H103 1.05, C97 1.45, Si71 1.94", "H104": "N96 1.02"}, "bader_charges_e": {"N58": -2.27, "Si71": 3.14, "N96": -1.38, "H104": 0.46, "sum over the atoms from the gas": 0.02}, "gap_eV": {"r²SCAN+rVV10": 3.88, "HSE06-D3(BJ)": 4.81}, "dipole_e_Å": 0.0}, {"state": "the path's end", "is": "a minimum", "energy_eV": -1.26, "lengths_Å": {"H104–N58": 1.02, "N96–Si71": 1.71, "N96–H104": 2.01, "N58–Si71": 3.41}, "bonded_neighbours_Å": {"N58": "H104 1.02, Si61 1.68, Si41 1.71", "Si71": "F95 1.59, N96 1.71, N70 1.73, N66 1.77", "N96": "H103 1.02, C97 1.40, Si71 1.71", "H104": "N58 1.02"}, "bader_charges_e": {"N58": -2.05, "Si71": 3.25, "N96": -1.64, "H104": 0.43, "sum over the atoms from the gas": -0.34}, "gap_eV": {"r²SCAN+rVV10": 3.79, "HSE06-D3(BJ)": 4.46}, "dipole_e_Å": -0.49}], "vibrations_at_its_top": {"method": "r²SCAN+rVV10, harmonic, with imaginary wavenumbers written as negative", "moving_atoms": "C6H8FN3Si", "zero_point_energy_less_the_reactants_eV": 0.07, "wavenumbers_per_cm": [3540, 3422, 3189, 3181, 3174, 3167, 3160, 2844, 1647, 1640, 1614, 1528, 1505, 1412, 1372, 1352, 1222, 1198, 1185, 1180, 1102, 1051, 1028, 1023, 1007, 989, 984, 926, 850, 842, 829, 824, 778, 775, 714, 690, 634, 624, 599, 569, 558, 543, 476, 446, 415, 401, 385, 325, 289, 210, 190, 162, 122, 45, 33, 29, -33]}, "positions_Å": {"the saddle": "Si41 10.50 0.33 10.92; N58 10.35 1.40 12.22; Si61 9.39 2.77 12.19; N66 12.89 2.65 12.54; N70 13.19 -0.10 13.39; Si71 12.33 1.40 13.64; F95 12.94 2.05 14.98; N96 10.83 0.75 14.69; C97 10.85 0.89 16.14; C98 10.09 1.89 16.73; C99 10.12 2.02 18.12; C100 10.90 1.16 18.88; C101 11.66 0.17 18.27; C102 11.64 0.03 16.89; H103 10.77 -0.27 14.46; H104 9.98 1.16 14.29; H105 9.49 2.55 16.12; H106 9.53 2.79 18.59; H107 10.92 1.26 19.96; H108 12.27 -0.50 18.86; H109 12.24 -0.72 16.39", "the path's end": "Si41 10.48 0.30 10.90; N58 10.08 1.41 12.14; Si61 9.28 2.89 12.18; N66 12.99 2.63 12.67; N70 13.41 -0.15 13.44; Si71 12.95 1.43 13.98; F95 14.06 1.95 15.00; N96 11.48 1.15 14.80; C97 10.72 1.92 15.70; C98 11.14 3.18 16.12; C99 10.34 3.93 16.97; C100 9.12 3.44 17.42; C101 8.72 2.17 17.02; C102 9.51 1.41 16.17; H103 11.21 0.17 14.81; H104 10.46 1.16 13.06; H105 12.10 3.57 15.79; H106 10.68 4.91 17.28; H107 8.50 4.03 18.07; H108 7.77 1.76 17.37; H109 9.19 0.42 15.86"}}, {"sort": "condensation of its N–H with the face's F", "equation": "F* + aniline → NHPh* + HF", "reacting_bonds": {"where_the_path's_search_began": "in place of a F atom bonded to one Si", "bonds_to_form": ["H103–F94", "N96–Si64"], "bonds_to_break": ["F94–Si64", "H103–N96"]}, "outcome": "Two saddles were found on the path.", "values": [{"quantity": "barrier, from the bound molecule to the highest saddle", "eV": {"r²SCAN+rVV10": 1.6, "HSE06-D3(BJ)": 1.64, "optB88-vdW": 1.48, "rev-vdW-DF2": 1.48, "ωB97M-V": 1.54}, "agreement": "The slab's 5 methods with dispersion span 0.16 eV, or 10% of r²SCAN+rVV10's value."}, {"quantity": "energy of the highest saddle, from the reactants apart", "eV": {"r²SCAN+rVV10": 0.68, "HSE06-D3(BJ)": 0.63, "optB88-vdW": 0.5, "rev-vdW-DF2": 0.64, "ωB97M-V": 0.57}, "agreement": "The slab's 5 methods with dispersion agree on the sign, and span 0.18 eV, or 26% of r²SCAN+rVV10's value."}, {"quantity": "reaction energy with all the products on the surface, from the reactants apart", "eV": {"r²SCAN+rVV10": 0.53, "HSE06-D3(BJ)": 0.35, "optB88-vdW": 0.39, "rev-vdW-DF2": 0.51, "ωB97M-V": 0.43}, "agreement": "The slab's 5 methods with dispersion agree on the sign, and span 0.18 eV, or 34% of r²SCAN+rVV10's value."}, {"quantity": "reaction energy with the by-product in the gas, from the reactants apart", "eV": {"r²SCAN+rVV10": 0.81, "HSE06-D3(BJ)": 0.54, "optB88-vdW": 0.65, "rev-vdW-DF2": 0.72, "ωB97M-V": 0.67}, "agreement": "The slab's 5 methods with dispersion agree on the sign, and span 0.27 eV, or 33% of r²SCAN+rVV10's value."}, {"quantity": "desorption energy of the by-product, which includes the surface's relaxation afterwards, with no barrier searched for", "eV": {"r²SCAN+rVV10": 0.27, "HSE06-D3(BJ)": 0.19, "optB88-vdW": 0.26, "rev-vdW-DF2": 0.21, "ωB97M-V": 0.24}, "agreement": "The slab's 5 methods with dispersion agree on the sign, and span 0.08 eV, or 30% of r²SCAN+rVV10's value."}], "states": [{"state": "saddle 1", "is": "a saddle", "energy_eV": 0.68, "lengths_Å": {"H103–F94": 2.12, "N96–Si64": 2.02, "F94–Si64": 2.23, "H103–N96": 1.02}, "angles_deg": {"Si64–F94–H103": 70, "N96–H103–F94": 97, "F94–Si64–N96": 71, "H103–N96–Si64": 105}, "imaginary_wavenumber_per_cm": 201, "bonded_neighbours_Å": {"Si64": "N43 1.68, N65 1.69, N55 1.72, N96 2.02, F94 2.23", "F94": "Si52 1.89, Si64 2.23", "N96": "H103 1.02, H104 1.02, C97 1.45, Si64 2.02", "H103": "N96 1.02"}, "bader_charges_e": {"Si64": 3.18, "F94": -0.88, "N96": -1.26, "H103": 0.44}, "gap_eV": {"r²SCAN+rVV10": 3.03, "HSE06-D3(BJ)": 4.02}, "dipole_e_Å": 0.2, "other_bonds_since_the_reactants": "Si52–F94 formed"}, {"state": "the path's end", "is": "a minimum", "energy_eV": 0.53, "lengths_Å": {"H103–F94": 1.0, "N96–Si64": 1.8, "F94–Si64": 3.56, "H103–N96": 1.52}, "bonded_neighbours_Å": {"Si64": "N43 1.69, N65 1.70, N55 1.71, N96 1.80", "F94": "H103 1.00", "N96": "H104 1.02, C97 1.45, Si64 1.80", "H103": "F94 1.00"}, "bader_charges_e": {"Si64": 3.22, "F94": -0.79, "N96": -1.51, "H103": 0.68}, "gap_eV": {"r²SCAN+rVV10": 3.96, "HSE06-D3(BJ)": 4.92}, "dipole_e_Å": -0.25}, {"state": "the surface after the step", "is": "a minimum", "lengths_Å": {"N96–Si64": 1.73}, "bonded_neighbours_Å": {"Si64": "N65 1.70, N43 1.70, N55 1.72, N96 1.73", "N96": "H104 1.01, C97 1.40, Si64 1.73"}, "bader_charges_e": {"Si64": 3.23, "N96": -1.58}, "gap_eV": {"r²SCAN+rVV10": 4.03, "HSE06-D3(BJ)": 4.79}, "band_edges_from_the_vacuum_eV": {"r²SCAN+rVV10": {"highest_filled": -5.83, "lowest_empty": -1.8}, "HSE06-D3(BJ)": {"highest_filled": -6.33, "lowest_empty": -1.55}}, "dipole_e_Å": -0.37}]}], "rates": {"about": "Rates are by transition-state theory, from each named method's energies on r²SCAN+rVV10's structures, with a value for each temperature. The spread is the range of the methods' logarithms. rev-vdW-DF2 and optB88-vdW are close kin, so their agreement shows little. Gases are ideal, with their translation, rigid rotation, symmetry number and spin. Calculated vibrations are r²SCAN+rVV10's harmonic ones, of the whole molecule and of the surface's light atoms that it engages. A small imaginary one counts as real, and any under 50 cm⁻¹ is raised to that. Estimated vibrations come from a rule of ours, which turns a gas's rigid motions into soft vibrations and is fitted to calculated ones, so their prefactors are only typical ones. On 919 calculated states, most of them outside that fit, it misses the free energy's thermal part by 12% on average (about 13-fold in a rate at 280 °C), and by far more with bulky ligands, so it's shifted to match a like calculated state where there is one. Every site is taken to cover 0.2 nm², to match the calculated one, to ignore its neighbours and to trap each molecule that strikes it while it's empty. Desorption follows from that by detailed balance. “At once” marks a constant over kT/h, about 10¹³ s⁻¹, where this theory fails and no spread is given. A reaction's rate is how fast an unreacted site is converted for good, if that were its only reaction. A product can fall back until its by-product leaves, or until a further step uses it up, which is assumed to take a second. Only the time that a site spends unreacted is counted, so a rate can exceed that step's. The rate includes the wait for a molecule, so it can't exceed the collisions, and methods that all reach that limit may still differ on the barrier. Tunnelling, other conformers and a weakly bound molecule's free gliding are left out, so the spread isn't the whole error. These are single steps on an ideal face, and not rates of growth.", "celsius": [150, 250, 350, 450], "gas_pressure_Pa": 10, "log10_collisions_with_a_site_per_second": [4.4, 4.4, 4.3, 4.3], "the_whole_molecule": {"vibrations": "calculated", "entropy_of_adsorption_J_per_mol_K_at_250_C_and_1_bar": -195, "desorption": {"log10_prefactor_per_second_at_250_C": 18.4, "arrhenius_activation_energy_eV_at_250_C": {"r²SCAN+rVV10": 0.78, "rev-vdW-DF2": 0.71, "optB88-vdW": 0.85, "HSE06-D3(BJ)": 0.88, "ωB97M-V": 0.84}, "log10_rate_constant_per_second": {"r²SCAN+rVV10": [9.0, 10.8, 12.0, 12.9], "rev-vdW-DF2": [9.9, 11.6, 12.6, "at once"], "optB88-vdW": [8.2, 10.2, 11.5, 12.4], "HSE06-D3(BJ)": [7.9, 9.9, 11.2, 12.2], "ωB97M-V": [8.3, 10.2, 11.5, 12.4], "spread": [2.0, 1.7, 1.4, null]}}, "log10_share_of_sites_taken_if_it_did_not_react": {"r²SCAN+rVV10": [-4.6, -6.4, -7.7, -8.6], "rev-vdW-DF2": [-5.5, -7.2, -8.3, -9.1], "optB88-vdW": [-3.8, -5.8, -7.1, -8.1], "HSE06-D3(BJ)": [-3.5, -5.5, -6.9, -7.9], "ωB97M-V": [-3.9, -5.9, -7.2, -8.1], "spread": [2.0, 1.7, 1.4, 1.2]}}, "reactions": [{"equation": "aniline → NHPh* + H*, by N–H scission, opening one of the face's Si–N bonds", "note": "By r²SCAN+rVV10 at 350 °C its product mostly falls back, so its rate rests on the assumed further step, and would be higher if that is quicker.", "vibrations": "calculated", "over_its_transition_state_from_the_bound_molecule": {"log10_prefactor_per_second_at_250_C": 12.8, "arrhenius_activation_energy_eV_at_250_C": {"r²SCAN+rVV10": 1.11, "rev-vdW-DF2": 1.04, "optB88-vdW": 1.1, "HSE06-D3(BJ)": 1.15, "ωB97M-V": 1.15}, "log10_rate_constant_per_second": {"r²SCAN+rVV10": [-0.4, 2.2, 3.9, 5.1], "rev-vdW-DF2": [0.4, 2.8, 4.4, 5.6], "optB88-vdW": [-0.2, 2.3, 4.0, 5.2], "HSE06-D3(BJ)": [-0.8, 1.8, 3.6, 4.8], "ωB97M-V": [-0.9, 1.8, 3.5, 4.8], "spread": [1.3, 1.0, 0.9, 0.8]}}, "log10_reverse_rate_constant_per_second": {"r²SCAN+rVV10": [-5.0, -1.6, 0.7, 2.3], "rev-vdW-DF2": [-3.3, -0.3, 1.8, 3.3], "optB88-vdW": [-4.4, -1.1, 1.1, 2.7], "HSE06-D3(BJ)": [-5.0, -1.6, 0.6, 2.3], "ωB97M-V": [-5.3, -1.9, 0.4, 2.1], "spread": [2.0, 1.6, 1.4, 1.2]}, "log10_rate_of_first_reaching_its_product_per_site_per_second": {"r²SCAN+rVV10": [-5.0, -4.3, -3.8, -3.4], "rev-vdW-DF2": [-5.1, -4.4, -3.9, -3.5], "optB88-vdW": [-4.0, -3.5, -3.2, -2.9], "HSE06-D3(BJ)": [-4.3, -3.7, -3.3, -3.0], "ωB97M-V": [-4.7, -4.1, -3.7, -3.3], "spread": [1.1, 0.9, 0.7, 0.6]}, "log10_rate_per_site_per_second_if_it_were_the_only_reaction": {"r²SCAN+rVV10": [-5.0, -4.3, -4.5, -5.8], "rev-vdW-DF2": [-5.1, -4.6, -5.7, -6.8], "optB88-vdW": [-4.0, -3.6, -4.3, -5.6], "HSE06-D3(BJ)": [-4.3, -3.7, -4.1, -5.3], "ωB97M-V": [-4.7, -4.1, -4.2, -5.4], "spread": [1.1, 1.0, 1.6, 1.5]}}, {"equation": "F* + aniline → NHPh* + HF", "vibrations": "calculated and estimated", "over_its_transition_state_from_the_bound_molecule": {"log10_prefactor_per_second_at_250_C": 12.8, "log10_rate_constant_per_second": {"r²SCAN+rVV10": [-6.0, -2.4, 0.1, 1.8], "rev-vdW-DF2": [-4.5, -1.2, 1.0, 2.7], "optB88-vdW": [-4.6, -1.2, 1.0, 2.6], "HSE06-D3(BJ)": [-6.5, -2.8, -0.3, 1.5], "ωB97M-V": [-5.3, -1.9, 0.5, 2.2], "spread": [2.0, 1.6, 1.3, 1.2]}}, "log10_rate_per_site_per_second_if_it_were_the_only_reaction": {"r²SCAN+rVV10": [-10.5, -8.8, -7.6, -6.7], "rev-vdW-DF2": [-10.1, -8.4, -7.3, -6.4], "optB88-vdW": [-8.4, -7.0, -6.1, -5.4], "HSE06-D3(BJ)": [-9.9, -8.3, -7.2, -6.4], "ωB97M-V": [-9.2, -7.7, -6.7, -5.9], "spread": [2.1, 1.8, 1.5, 1.3]}}]}, "run_times": ["placing of the adsorbate's starts, by geometry alone: 4 s on 4 vCPUs (AMD EPYC).", "relaxations with a learned potential, and not DFT, 2 runs (109 atoms): 2 to 64 s each on one shared H100.", "anneals by molecular dynamics, and relaxations with a learned potential, and not DFT, 3 runs (107 to 109 atoms): 13 to 59 s each on one shared H100.", "search for poses with the learned potential PET-MAD-S 1.6.0 and D3 (109 atoms): 3,083 s on 16 vCPUs (AMD EPYC).", "r²SCAN+rVV10 relaxation, with the learned potential PET-MAD choosing the steps, 11 runs (95 to 109 atoms): 31 to 235 s each on 16 vCPUs (AMD EPYC, Intel Xeon).", "r²SCAN+rVV10 single point, with a search for lower electronic states, 14 runs (95 to 109 atoms): 43 to 221 s each on 16 vCPUs (AMD EPYC, Intel Xeon).", "r²SCAN+rVV10 relaxation of a molecule in the DFT code, with the learned potential PET-MAD choosing the steps, 2 runs (2 to 14 atoms): 19 to 22 s each on 8 vCPUs (AMD EPYC, Intel Xeon).", "r²SCAN+rVV10 single point of a molecule in the DFT code, with a search for lower electronic states, 2 runs (2 to 14 atoms): 24 to 82 s each on 8 vCPUs (AMD EPYC, Intel Xeon).", "search for the step's paths with the learned potential PET-MAD and D3(BJ), 2 runs (109 atoms): 4,015 to 5,454 s each on 16 vCPUs (AMD EPYC).", "first guesses at the step's saddles with the learned potential PET-MAD and D3(BJ), 2 runs (109 atoms): 531 to 708 s each on 16 vCPUs (AMD EPYC).", "searches for saddles and their ends with a learned potential, and not DFT, 6 runs (109 atoms): 29 to 240 s each on one shared H100.", "turning groups about their bonds, with no energies, 2 runs: 3 to 5 s each on 4 vCPUs (AMD EPYC).", "checks of the proposed structures with the learned potential PET-MAD and D3(BJ), 2 runs (109 atoms): 307 to 374 s each on 8 vCPUs (AMD EPYC).", "r²SCAN+rVV10 search for saddles and their ends in the DFT code, with the learned potential PET-MAD choosing the steps, 2 runs (109 atoms): 403 to 673 s each on 32 vCPUs (AMD EPYC, Intel Xeon).", "rev-vdW-DF2 single point of a molecule in the DFT code, with a search for lower electronic states, 2 runs (2 to 14 atoms): 18 to 47 s each on 8 vCPUs (Intel Xeon).", "optB88-vdW single point of a molecule in the DFT code, with a search for lower electronic states, 2 runs (2 to 14 atoms): 20 to 49 s each on 8 vCPUs (Intel Xeon).", "HSE06-D3(BJ) single point of a molecule in the DFT code, with a search for lower electronic states, 2 runs (2 to 14 atoms): 18 to 166 s each on 8 vCPUs (Intel Xeon).", "ωB97M-V single point of a molecule in the DFT code, with a search for lower electronic states, 2 runs (2 to 14 atoms): 56 to 341 s each on 8 vCPUs (Intel Xeon).", "rev-vdW-DF2 single point, with a search for lower electronic states, 2 runs (95 to 109 atoms): 53 to 125 s each on 16 vCPUs (Intel Xeon).", "optB88-vdW single point, with a search for lower electronic states, 2 runs (95 to 109 atoms): 53 to 85 s each on 16 vCPUs (AMD EPYC).", "HSE06-D3(BJ) single point, with a search for lower electronic states, 2 runs (95 to 109 atoms): 106 to 149 s each on 16 vCPUs (AMD EPYC).", "ωB97M-V single point, with a search for lower electronic states, 2 runs (95 to 109 atoms): 507 to 602 s each on 16 vCPUs (AMD EPYC, Intel Xeon).", "rev-vdW-DF2 single points on 3 structures in the DFT code, with a search for lower electronic states (109 atoms): 105 s on 16 vCPUs (AMD EPYC).", "optB88-vdW single points on 3 structures in the DFT code, with a search for lower electronic states (109 atoms): 271 s on 16 vCPUs (Intel Xeon).", "HSE06-D3(BJ) single points on 3 structures in the DFT code, with a search for lower electronic states (109 atoms): 1,379 s on 16 vCPUs (Intel Xeon).", "ωB97M-V single points on 3 structures in the DFT code, with a search for lower electronic states (109 atoms): 1,455 s on 16 vCPUs (AMD EPYC).", "rev-vdW-DF2 single points on 5 structures in the DFT code, with a search for lower electronic states (109 atoms): 595 s on 16 vCPUs (Intel Xeon).", "optB88-vdW single points on 5 structures in the DFT code, with a search for lower electronic states (109 atoms): 281 s on 16 vCPUs (Intel Xeon).", "HSE06-D3(BJ) single points on 5 structures in the DFT code, with a search for lower electronic states (109 atoms): 1,952 s on 16 vCPUs (Intel Xeon).", "ωB97M-V single points on 5 structures in the DFT code, with a search for lower electronic states (109 atoms): 2,520 s on 16 vCPUs (AMD EPYC).", "r²SCAN+rVV10 force constants by finite differences in the DFT code, 9 runs (95 to 109 atoms): 261 to 1,530 s each on 16 vCPUs (AMD EPYC, Intel Xeon).", "r²SCAN+rVV10 force constants by finite differences in the DFT code (14 atoms): 980 s on 8 vCPUs (Intel Xeon).", "r²SCAN+rVV10 search for saddles and their ends in the DFT code, with the learned potential PET-MAD choosing the steps (109 atoms): 723 s on 16 vCPUs (AMD EPYC)."]}